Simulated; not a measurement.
{"formula": "Ca3Zn7Ga4", "space_group": "C2/m", "property": "plasma frequency and Fermi velocity", "method": {"name": "r²SCAN", "program": "The DFT code and BoltzTraP2 26.3.1", "known_error": "In our tests on 28 metals, its plasma frequencies missed the measured ones by 13% in the median and were mostly too high, most of all in the magnets Fe and FeSn, at 1.7 and 2.6 times the measured."}, "notes": ["BoltzTraP2 interpolated the bands from 4730 irreducible k-points. The sums over the Fermi surface are at 300 K, without spin–orbit coupling. The plasma frequency is Drude's, unscreened. All electrons are taken to have one mean free path λ, which isn't calculated. Correlations that make electrons heavier are left out."], "values": {"plasma_frequency_eV": 4.6, "rms_fermi_velocity_1e5_m_per_s": 7.0, "resistivity_times_mean_free_path_1e-16_ohm_m2": 17.1, "lowest_plasma_frequency_eV": 4.18, "highest_plasma_frequency_eV": 5.21, "resistivity_times_mean_free_path_along_best_axis_1e-16_ohm_m2": 13.2, "resistivity_times_mean_free_path_along_worst_axis_1e-16_ohm_m2": 20.8}, "structure": {"cell": {"a": 15.812, "b": 4.261, "c": 9.548, "beta": 127.07}, "sites": [["Ca", "2a", 0, 0, 0], ["Ca", "4i", 0.2996, 0, 0.2997], ["Zn", "2c", 0, 0, 0.5], ["Zn", "4i", 0.1355, 0, 0.8577], ["Zn", "4i", 0.3382, 0, 0.6989], ["Zn", "4i", 0.4985, 0, 0.3045], ["Ga", "4i", 0.1345, 0, 0.4149], ["Ga", "4i", 0.3369, 0, 0.9732]], "relaxed_in": "r²SCAN", "starting_structure": "a calculated one from the Alexandria database"}, "ground_state": {"method": "r²SCAN", "program": "dft", "energy_above_hull_meV_per_atom": 30, "magnetic_order": "none"}, "notes_on_the_results": {"notes": ["The plasma frequency is 5.21 eV along b, 4.34 at 7° from c and 4.18 at 7° from the normal to the bc plane, with a root mean square of 4.60. On their own k-mesh, these sums have 0.30 states per eV and atom at the Fermi level.", "The resistivity times λ is 13.2 × 10⁻¹⁶ Ω m² along b, 19.4 at 19° from c and 20.8 at 19° from the normal to the bc plane, with a harmonic mean of 17.1."]}, "run_times": {"this_property": ["r²SCAN single point with band energies, 10 runs (14 atoms, 160 k-points): from 14 s (bands at 85 k-points) to 97 s (bands at 2,365 k-points) on 16 vCPUs, summing to 7.7 min.", "BoltzTraP2, band interpolation and Boltzmann transport, 4 runs (14 atoms, 6 bands): from 5 s (85 irreducible k-points) to 19 s (1,829 irreducible k-points) on 4 vCPUs (AMD EPYC), summing to 38 s.", "BoltzTraP2, band interpolation and Boltzmann transport (14 atoms, 6 bands, 4,730 irreducible k-points): 68 s on 32 vCPUs (AMD EPYC).", "Together these used 2.7 vCPU-hours."]}}